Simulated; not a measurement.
{"material": "amorphous Al₃₈La₃₇Si₂₅ oxide", "family": "silicate glasses and oxynitrides", "design": {"base": "Si", "second": "La", "second_percent": 37, "third": "Al", "third_percent": 38, "fourth": null, "fourth_percent": 0, "nitrogen": 0}, "nominal_atomic_percent": {"Al": 14.48, "La": 14.1, "O": 61.9, "Si": 9.52}, "method": "One cell of this glass, which learned potentials quenched from the melt and DFT then relaxed. One cell's values scatter about the glass's. Springs kept the hot anions from pairing. So fast a quench leaves more disorder than a real glass has, and the composition may really crystallise or unmix. VASP then calculated the cells in r²SCAN+rVV10 at one k-point, without spin. A cell counts as relaxed if no force is over 0.15 eV/Å. A learned potential proposes how the ions follow a strain or a field, and directions in which it slides are pinned. That can leave one cell's modulus a fifth too high. The moduli are Voigt's averages, an upper bound. Neighbours are counted within 1.32 times the cation's usual distance to its three nearest anions, and their means are over the cations. The mean bond length averages each kind of bond's median. The formation energy is from the elements' crystals and molecules, whose runs had their own cutoff and k-meshes, with no correction. The electrons' responses are plain r²SCAN's. The spectrum is of independent electrons on a finer mesh, with the empty bands raised by HSE06's shift. Tauc's line is fitted where α is 30,000 to 200,000 per cm, and no gap is given where it ends well below the cells' lowest transitions. The index is at 633 nm, from ε∞ in a finite field, with that spectrum's dispersion.", "check_against_measurements": {"summary": "Against measurements on dense films and bulk glasses of oxides and oxynitrides, this method's mean error, and its root-mean-square error in a change, were: density 1% low and 5% (45 cases); Young's modulus 18% low and 21% (29 cases); index 1% high and 3% (34 cases); dielectric constant κ 3% low and 37% (76 cases); Tauc gap 13% low and 23% (31 cases, and 1 with no value). Over amorphous materials of all sorts, they were 1% high and 2% for 50 bond lengths, and 1% high and 13% for 53 coordination numbers. No formation energy or thermal conductivity was compared.", "properties": {"density": {"bar": "met", "least_change_taken_as_resolved": "12%"}, "Young's modulus": {"bar": "missed, with an error in a change of 21% (23% among films), against a bar of 11% and 64% for predicting no change", "least_change_taken_as_resolved": "26%"}, "refractive index": {"bar": "missed, with an error in a change of 4.1% among films, against a bar of 3.5% and 19% for predicting no change", "least_change_taken_as_resolved": "7%"}, "dielectric constant κ": {"bar": "missed, with an error in a change of 37% (45% among films), against a bar of 15% and 90% for predicting no change", "least_change_taken_as_resolved": "45%"}, "Tauc gap": {"bar": "missed, with an error in a change of 23%, against a bar of 9% and 39% for predicting no change", "least_change_taken_as_resolved": "26%"}, "mean bond length": {"bar": "missed, with an error in a change of 2.7% among films, against a bar of 2% and 22% for predicting no change", "least_change_taken_as_resolved": "4%"}, "mean coordination number": {"bar": "missed, with an error in a change of 13% (15% among films), against a bar of 10% and 69% for predicting no change", "least_change_taken_as_resolved": "17%"}}}, "atoms_in_the_cell": {"Al": 14, "La": 14, "O": 60, "Si": 9}, "density_g_per_cm3": 4.445, "youngs_modulus_gpa": 87.394, "mean_coordination": 5.351, "mean_bond_length_angstrom": 2.121, "formation_energy_ev_per_atom": -3.404, "static_dielectric_constant": 13.258, "refractive_index": 1.801, "tauc_gap_ev": 6.305, "bulk_modulus_gpa": 84.866, "shear_modulus_gpa": 32.895, "electronic_dielectric_constant": 3.182, "hse06_gap_between_levels_at_gamma_ev": 5.42, "failures": [], "structure_from_the_learned_potential": {"cubic_cell_side_angstrom": 10.977, "positions_angstrom": {"Al": [[3.779, 10.102, 4.96], [1.844, 1.903, 4.302], [6.84, 7.15, 0.798], [2.741, 5.996, 7.831], [2.416, 10.53, 8.715], [4.728, 3.071, 10.078], [3.813, 7.196, 1.871], [7.242, 0.431, 4.578], [3.146, 2.269, 1.781], [4.764, 1.636, 4.417], [0.719, 6.104, 2.344], [2.529, 8.523, 6.622], [5.89, 8.911, 3.231], [1.048, 1.776, 7.111]], "La": [[9.977, 6.57, 7.657], [2.732, 5.117, 4.725], [6.145, 7.484, 7.33], [6.511, 3.815, 2.532], [10.385, 3.017, 2.357], [1.478, 9.372, 2.964], [7.826, 3.513, 5.984], [1.382, 7.852, 10.322], [0.803, 3.832, 9.94], [7.711, 4.561, 9.719], [9.129, 9.664, 10.753], [5.262, 0.299, 7.528], [8.974, 8.267, 3.47], [4.554, 10.297, 0.632]], "O": [[8.937, 4.339, 3.803], [6.953, 0.036, 0.447], [3.772, 6.338, 0.299], [3.558, 4.665, 7.065], [0.402, 1.162, 3.624], [1.321, 10.791, 10.046], [8.907, 1.178, 4.362], [2.343, 6.656, 2.788], [4.611, 2.489, 8.431], [10.917, 7.654, 2.212], [9.642, 6.722, 5.055], [8.534, 8.45, 6.98], [5.35, 0.07, 5.077], [10.341, 9.878, 4.265], [3.424, 2.922, 0.197], [9.166, 10.803, 8.355], [10.223, 8.046, 9.627], [2.438, 0.591, 7.346], [0.368, 4.894, 1.142], [4.65, 6.609, 5.571], [2.058, 6.815, 6.441], [4.035, 10.539, 9.46], [9.815, 4.891, 9.301], [7.167, 10.077, 3.385], [2.134, 9.331, 5.144], [0.485, 1.982, 0.519], [1.943, 8.894, 8.241], [4.281, 2.502, 5.948], [10.87, 0.785, 6.158], [1.467, 5.921, 8.993], [2.111, 2.936, 8.151], [10.716, 2.019, 8.445], [10.01, 4.475, 6.178], [1.61, 2.868, 5.709], [6.159, 7.091, 10.097], [5.531, 8.094, 1.629], [2.932, 8.682, 1.075], [6.55, 2.123, 4.441], [8.827, 1.455, 10.264], [7.584, 10.889, 6.269], [4.768, 5.94, 3.001], [4.207, 9.244, 6.586], [6.444, 4.926, 4.657], [2.166, 3.075, 2.999], [3.118, 0.725, 4.3], [6.309, 2.509, 10.697], [2.491, 0.583, 1.384], [7.179, 5.452, 1.016], [4.061, 6.862, 8.657], [8.17, 8.176, 1.156], [0.406, 5.144, 3.863], [8.04, 2.357, 8.015], [0.034, 10.386, 1.185], [4.207, 9.251, 3.444], [4.689, 2.131, 2.64], [6.603, 7.571, 4.155], [7.554, 5.643, 7.636], [6.801, 9.663, 8.398], [5.163, 4.726, 9.739], [8.131, 2.351, 1.546]], "Si": [[3.519, 3.054, 7.304], [7.505, 1.528, 0.294], [9.99, 5.195, 4.734], [5.626, 6.272, 4.357], [9.225, 1.463, 8.646], [8.113, 9.923, 7.438], [10.316, 0.457, 4.706], [4.74, 6.253, 10.016], [1.056, 0.481, 0.512]]}}, "structure_relaxed_by_dft": {"cubic_cell_side_angstrom": 10.971, "positions_angstrom": {"Al": [[3.851, 10.056, 4.942], [1.954, 1.889, 4.371], [6.831, 7.132, 0.756], [2.691, 5.948, 7.804], [2.453, 10.56, 8.751], [4.607, 3.014, 9.987], [3.824, 7.242, 1.862], [7.299, 0.428, 4.526], [3.134, 2.279, 1.793], [4.82, 1.607, 4.371], [0.722, 6.088, 2.362], [2.552, 8.542, 6.638], [5.949, 8.902, 3.172], [0.99, 1.771, 7.243]], "La": [[9.955, 6.538, 7.694], [2.796, 5.206, 4.69], [6.125, 7.501, 7.384], [6.457, 3.807, 2.502], [10.327, 2.963, 2.407], [1.509, 9.377, 2.972], [7.785, 3.552, 5.978], [1.402, 7.863, 10.317], [0.743, 3.838, 9.986], [7.619, 4.504, 9.698], [9.121, 9.655, 10.753], [5.284, 0.393, 7.489], [9.018, 8.272, 3.47], [4.562, 10.37, 0.649]], "O": [[8.951, 4.344, 3.81], [6.934, 0.005, 0.49], [3.75, 6.358, 0.301], [3.447, 4.622, 6.975], [0.479, 1.213, 3.707], [1.337, 10.81, 10.064], [8.956, 1.203, 4.28], [2.343, 6.689, 2.763], [4.462, 2.47, 8.333], [10.924, 7.649, 2.226], [9.625, 6.709, 5.072], [8.509, 8.41, 7.02], [5.424, 0.039, 5.028], [10.376, 9.896, 4.317], [3.352, 2.902, 0.189], [9.179, 10.774, 8.345], [10.236, 8.059, 9.629], [2.422, 0.64, 7.387], [0.343, 4.848, 1.205], [4.719, 6.632, 5.586], [2.065, 6.843, 6.43], [4.074, 10.603, 9.469], [9.726, 4.88, 9.345], [7.233, 10.062, 3.341], [2.183, 9.33, 5.139], [0.416, 1.974, 0.553], [1.994, 8.925, 8.262], [4.374, 2.489, 5.881], [10.833, 0.879, 6.194], [1.411, 5.923, 8.976], [2.02, 2.98, 8.234], [10.638, 2.028, 8.501], [10.038, 4.434, 6.187], [1.872, 2.779, 5.876], [6.139, 7.033, 10.05], [5.541, 8.092, 1.58], [2.937, 8.714, 1.068], [6.597, 2.113, 4.382], [8.737, 1.443, 10.237], [7.672, 10.87, 6.203], [4.751, 5.978, 3.009], [4.238, 9.266, 6.593], [6.431, 4.906, 4.606], [2.265, 3.093, 3.097], [3.183, 0.675, 4.288], [6.195, 2.42, 10.622], [2.445, 0.601, 1.435], [7.115, 5.424, 0.979], [4.015, 6.81, 8.635], [8.175, 8.135, 1.134], [0.446, 5.15, 3.903], [7.944, 2.279, 7.961], [0.011, 10.371, 1.2], [4.255, 9.184, 3.431], [4.714, 2.056, 2.576], [6.661, 7.555, 4.087], [7.519, 5.6, 7.618], [6.789, 9.716, 8.369], [5.081, 4.675, 9.73], [8.061, 2.39, 1.491]], "Si": [[3.316, 2.979, 7.129], [7.425, 1.514, 0.275], [10.011, 5.187, 4.752], [5.664, 6.289, 4.342], [9.154, 1.439, 8.633], [8.117, 9.913, 7.414], [10.345, 0.49, 4.729], [4.697, 6.213, 9.997], [1.032, 0.487, 0.537]]}}, "run_times": ["melt and quench on the learned potential PET-MAD-S 1.6 (with VASP's single points, to correct its pressure), 6 runs (97 to 100 atoms): 4,461 to 7,065 s each on 4 vCPUs (AMD EPYC, Intel Xeon).", "r²SCAN+rVV10 relaxation in VASP, 6 runs (97 to 100 atoms): 373 to 1,800 s each on 16 vCPUs (AMD EPYC, Intel Xeon).", "r²SCAN response to a field in VASP, 4 runs (97 to 100 atoms): 1,443 to 2,011 s each on 16 vCPUs (AMD EPYC, Intel Xeon).", "r²SCAN+rVV10 force constants in VASP, 4 runs (97 to 100 atoms): 913 to 1,250 s each on 16 vCPUs (AMD EPYC).", "r²SCAN+rVV10 elastic constants in VASP, 6 runs (97 to 100 atoms): 1,211 to 1,778 s each on 16 vCPUs (AMD EPYC, Intel Xeon).", "HSE06 levels in VASP, 4 runs (97 to 100 atoms): 272 to 330 s each on 16 vCPUs (AMD EPYC).", "r²SCAN optical spectrum in VASP, 4 runs (97 to 100 atoms): 713 to 1,124 s each on 16 vCPUs (AMD EPYC, Intel Xeon).", "r²SCAN response to a field in VASP (again, by damped steps, as the Born charges had missed their sum rule) (97 atoms): 2,501 s on 16 vCPUs (AMD EPYC)."]}